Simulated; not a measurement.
{"formula": "CoRuSb6", "space_group": "C2/m", "property": "Bader charges", "method": {"name": "r²SCAN, with Bader's analysis of the density", "program": "our DFT code", "known_error": "In our tests on over 100 crystals, our DFT code's and VASP's mean charges of an element differed by 0.01 e in the median, and by about 0.3 e at most, in perchlorates, where our DFT code's match a calculation with all the electrons."}, "notes": ["Sites are numbered by element in the order of the structure's list, and are given only where an element's atoms differ by 0.05 e or more.", "A Bader charge is not an oxidation state: in a salt it's usually smaller, and in an alloy it also counts how the atoms share the space.", "Our own script averages the atoms' charges, and gives any maximum of the density on a bond between two like atoms of a non-metal or metalloid to those atoms.", "Electrons between the atoms, as in an electride, count as an atom's unless the density has a maximum there.", "The values leave out spin–orbit coupling.", "The remaining notes are on the crystal's structure and ground state.", "r²SCAN puts the magnetic metals Cr, Fe and Co too low in energy beside many of their compounds, so one that has been made can seem unstable, most of all where that element is among its competing phases."], "structure": {"cell": {"a": 12.966, "b": 9.181, "c": 9.189, "beta": 134.76}, "sites": [["Co", "4e", 0.25, 0.25, 0], ["Ru", "4f", 0.25, 0.25, 0.5], ["Sb", "4i", 0.1584, 0, 0.3136], ["Sb", "4i", 0.1686, 0, 0.0084], ["Sb", "8j", 0.0054, 0.3426, 0.843], ["Sb", "8j", 0.1571, 0.1635, 0.6625]], "relaxed_in": "r²SCAN", "starting_structure": "a calculated one from the Alexandria database"}, "values": {"mean_charges_e": {"Co": -0.23, "Ru": -0.51, "Sb": 0.12}, "charges_of_unlike_sites_e": {"Sb1": 0.19, "Sb2": 0.07, "Sb3": 0.12, "Sb4": 0.13}, "mean_basin_volumes_Å3": {"Co": 13.9, "Ru": 19.7, "Sb": 26.6}}, "ground_state": {"method": "r²SCAN", "program": "our DFT code", "energy_above_hull_meV_per_atom": 39, "magnetic_order": "none"}, "run_times": {"this_property": ["Our DFT code, r²SCAN single point with Bader charges (16 atoms, 256 k-points): 31 s on 16 vCPUs (Intel Xeon)."]}}